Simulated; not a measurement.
{"formula": "TbMgSn", "space_group": "I4/mmm", "property": "plasma frequency and Fermi velocity", "method": {"name": "r²SCAN", "program": "Our DFT code and BoltzTraP2 26.3.1", "known_error": "In our tests on 28 metals, its plasma frequencies missed the measured ones by 13% in the median and were mostly too high, most of all in the magnets Fe and FeSn, at 1.7 and 2.6 times the measured."}, "notes": ["BoltzTraP2 interpolated the bands from 840 irreducible k-points. The sums over the Fermi surface are at 300 K, without spin–orbit coupling. The plasma frequency is Drude's, unscreened. All electrons are taken to have one mean free path λ, which isn't calculated. Correlations that make electrons heavier are left out.", "The remaining notes are on the crystal's structure and ground state.", "Tb is calculated as trivalent, with its 4f electrons held in the core, so their moment and levels are left out. Its PAW file is pslibrary's, regenerated with an added f projector that was set by agreement with VASP.", "The ground state's values with spin–orbit coupling are our DFT code's without it, plus the changes that VASP finds in r²SCAN, since our DFT code can't add it with our PAW files that hold 4f electrons in the core."], "caution": "The crystal's structure or ground state is in some doubt; see the notes after the results.", "structure": {"cell": {"a": 4.398, "c": 15.897}, "sites": [["Tb", "4e", 0, 0, 0.166], ["Mg", "4c", 0, 0.5, 0], ["Sn", "4e", 0, 0, 0.3641]], "relaxed_in": "r²SCAN", "starting_structure": "a calculated one from the Materials Project"}, "values": {"plasma_frequency_eV": 3.11, "rms_fermi_velocity_1e5_m_per_s": 5.16, "resistivity_times_mean_free_path_1e-16_ohm_m2": 27.6, "lowest_plasma_frequency_eV": 2.13, "highest_plasma_frequency_eV": 3.5, "resistivity_times_mean_free_path_along_best_axis_1e-16_ohm_m2": 22.2, "resistivity_times_mean_free_path_along_worst_axis_1e-16_ohm_m2": 53.1}, "ground_state": {"method": "r²SCAN", "program": "our DFT code", "energy_above_hull_meV_per_atom": 0, "magnetic_order_without_4f_moments": "none"}, "notes_on_the_results": {"notes": ["The plasma frequency is 3.50 eV in the ab plane and 2.13 along c, with a root mean square of 3.11. On their own k-mesh, these sums have 0.36 states per eV and atom at the Fermi level.", "The resistivity times λ is 22.2 × 10⁻¹⁶ Ω m² in the ab plane and 53.1 along c, with a harmonic mean of 27.6.", "The remaining notes are on the crystal's structure and ground state.", "Learned potentials relaxed some other structures of this formula and put them higher, and DFT didn't calculate them, so one may still be lower."]}, "run_times": {"this_property": ["Our DFT code, r²SCAN single point with band energies, 2 runs (6 atoms, 400 k-points): 15 s (bands at 60 k-points) and 19 s (bands at 161 k-points) on 4 vCPUs (AMD EPYC).", "Our DFT code, r²SCAN single point with band energies, 5 runs (6 atoms, 400 k-points): from 10 s (bands at 320 k-points) to 17 s (bands at 840 k-points) on 16 vCPUs (AMD EPYC), summing to 65 s.", "BoltzTraP2, band interpolation and Boltzmann transport, 4 runs (6 atoms, 5 bands): from 3 s (161 irreducible k-points) to 9 s (840 irreducible k-points) on 4 vCPUs (AMD EPYC), summing to 22 s.", "Together these used 21 vCPU-minutes."]}}